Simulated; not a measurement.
{"subject": "Diffusion of one Cr adatom on monolayer MoS₂", "series": ["Adatoms on monolayer MoS₂, in which the adatom changes", "Cr adatoms on free-standing monolayers, in which the monolayer changes"], "substrate": "The cell has Mo₁₆S₃₂ and one adatom, in 12.69 × 12.69 Å at 60°, and is 18.6 Å high. The sheet is free-standing, with no atom held, and its unstrained r²SCAN+rVV10 lattice constant is 3.172 Å. The clean slab was relaxed in each semilocal method, also from one random shake, which found nothing lower by over 0.02 eV.", "method": {"r²SCAN+rVV10": "Plane-wave PAW in the DFT code, with a cutoff of 510 eV (the middle of a smooth one), 2 × 2 k-points centred on Γ, Gaussian smearing of 0.01 eV extrapolated to zero, and a dipole correction. Spin is collinear, with a free moment. Each site and saddle is converged to 0.03 eV/Å on DFT's own forces, and each saddle's DFT curvature along its path is negative or nearly zero, unless a doubt says otherwise. Forces had an SCF tolerance of 1e-6 eV an atom, which is looser than the default. Each energy had the default, and the program's search for lower electronic states.", "rev-vdW-DF2": "Converged in the same way at its own lattice constant (-0.1%), with a cutoff of 420 eV. Its points began at r²SCAN+rVV10's, and it had no search of its own for other sites or paths.", "PBEsol": "Converged in the same way at its own lattice constant (-1.0%), with a cutoff of 420 eV. Its points began at r²SCAN+rVV10's, and it had no search of its own for other sites or paths.", "HSE06+D3(BJ)": "Single points on r²SCAN+rVV10's structures, at 420 eV, with the search for lower electronic states. D3 has its published weights, under which its coefficients can jump along a path, so the barriers are HSE06's without it. Only each route's highest saddle was repeated.", "search": "The learned potential PET-OMat-S v1.0.0, corrected to this case's 16 r²SCAN+rVV10 points, proposed the structures. From 6 unlike places it found 2 sites and traced 2 paths between sites. Exchange with the surface's atoms isn't covered. Every energy here is DFT's, but which sites a saddle joins, and the stability of each point in other directions, rest on that corrected potential.", "left_out": "The energies have no zero-point or thermal part, and no spin–orbit coupling. The cell is neutral, and the surface has no defects but those named."}, "known_errors": ["Against 87 measured barriers on flat faces, mostly of metals, r²SCAN+rVV10's median error is 26% (0.08 eV), more often too high than too low, which misses our mark of 20%. Between cases that share an adatom or a substrate and differ by over 0.1 eV, it has the right order in 169 of 186 pairs, with a mean error of 47% of the mean difference. The measurements have errors too, and those of different laboratories sometimes differ severalfold. Only 9 of them aren't on metals (Ge(001), Si(001), TiO2(110), graphene), and there the median error is 31% (0.09 eV), or 26% in PBEsol.", "Against 26 measured adsorption energies of metal atoms, nearly all on metals, r²SCAN+rVV10's median error is 26% (0.53 eV; always guessing the measured median gives 15%), and it binds too strongly in 21. That misses our mark of 10%.", "A harder search from other starts, begun on another potential, was made for 10 random cases of this sort. It changed 1 of 8 barriers by over 0.03 eV (+0.03 eV), and 1 more had a value in only one of the searches. Rearranged structures are only met by chance, and it met one over 0.1 eV below the usual search's lowest in none of those cases. In one its lowest site was 0.4 eV (15%) higher.", "In 5 random cases on sheets, a wider cell changed barriers by a mean of 0.01 eV (2% of their mean size) and at most 0.02 eV, and adsorption energies by a mean of 0.03 eV (1% of their mean size) and at most 0.08 eV. In 1 case the larger cell gave no barrier."], "meanings": "An adsorption energy is from the clean slab and the free atom, and is negative where the atom binds. A barrier for hopping is the highest saddle on the lowest route that was found from the adatom's lowest site to a copy of it, less that site's energy. A structure counts as rearranged, and not as a site, if an atom of the slab has left its place, or if the adatom lies over 2 Å below where it would touch the slab from above (by covalent radii).", "energies_eV": {"barrier for hopping, in the easiest direction": {"r²SCAN+rVV10": 0.259, "HSE06": 0.178}, "adsorption energy": {"r²SCAN+rVV10": -1.37, "HSE06+D3(BJ)": -1.368}}, "agreement_between_methods": ["The barrier for hopping spans 0.171 eV among these 4 methods, or 65% of their mean size.", "The adsorption energy spans 0.186 eV among these 4 methods, or 13% of their mean size.", "They agree on the sign of each energy that more than one of them gives."], "rates_per_second": {"about": "At 25, 100, 250 and 400 °C, for crossing one copy of that saddle from the site that its barrier counts from, by transition-state theory with no tunnelling or recrossing. Every method takes r²SCAN+rVV10's prefactors, which treat the adatom alone, on a held slab, as a quantum harmonic oscillator. The prefactors haven't been checked against measurements, and an error of 0.1 eV in a barrier changes a rate 49-fold at 25 °C and 5.6-fold at 400 °C.", "hopping, in the easiest direction": {"prefactor": "4.5e12, 4.5e12, 4.4e12, 4.4e12 (from vibrations of 3.8, 3.8 and 4.4 THz at the site, and 3.7 and 4.0 THz across the saddle)", "r²SCAN+rVV10": "1.9e8, 1.4e9, 1.4e10, 5.1e10", "rev-vdW-DF2": "1.3e8, 1.0e9, 1.1e10, 4.3e10", "PBEsol": "5.7e6, 8.6e7, 1.9e9, 1.1e10", "HSE06": "4.4e9, 1.8e10, 8.6e10, 2.1e11", "fastest_over_slowest": "7.8e2, 2.0e2, 44, 19"}}, "routes_in_r²SCAN+rVV10": {"barrier for hopping, in the easiest direction": "Routes of this height span the whole plane. On the corrected potential one of them has 2 moves, of 1.8 and 1.8 Å, and advances by (1.6, -2.8) Å."}, "sites_and_saddles_in_r²SCAN+rVV10": {"lowest site": {"place": "the site above Mo", "nearest_neighbours_A": "3 S at 2.42, 1 Mo at 3.11", "height_over_the_clean_slab's_outermost_atom_A": 1.58, "most_displaced_atom_of_the_slab": "S, by 0.06 Å", "adatom's_Bader_charge_e": 0.72, "adatom's_Hirshfeld_moment_muB": 4.63, "cell's_moment_muB": 6.0, "highest_filled_and_lowest_empty_level_at_the_sampled_k_points_from_the_vacuum_eV": {"r²SCAN+rVV10": [-4.29, -3.95], "HSE06+D3(BJ)": [-4.1, -3.56]}, "atoms_around_the_adatom_A": "Cr 0.00 0.00 0.00; S -1.62 0.94 -1.53; S 0.00 -1.87 -1.53; S 1.62 0.94 -1.53; Mo 0.00 0.00 -3.11; S -3.18 -1.84 -1.57; S 0.00 3.68 -1.57; S 3.19 -1.84 -1.57"}, "saddle of the hop": {"energy_over_the_lowest_site_eV": 0.259, "place": "0.8 Å from a hexagon's centre", "nearest_neighbours_A": "2 S at 2.43", "height_over_the_clean_slab's_outermost_atom_A": 1.84, "most_displaced_atom_of_the_slab": "S, by 0.05 Å", "adatom's_Bader_charge_e": 0.62, "adatom's_Hirshfeld_moment_muB": 4.9, "cell's_moment_muB": 6.0, "highest_filled_and_lowest_empty_level_at_the_sampled_k_points_from_the_vacuum_eV": {"r²SCAN+rVV10": [-4.28, -3.86], "HSE06+D3(BJ)": [-4.07, -3.55]}, "adatom's_rough_share_of_the_motion_along_the_path": 0.97, "atoms_around_the_adatom_A": "Cr 0.00 0.00 0.00; S -0.69 1.47 -1.81; S 0.93 -1.33 -1.81; S -2.25 -1.30 -1.82; S 2.51 1.45 -1.82; Mo 0.91 0.53 -3.37; Mo -0.66 -2.22 -3.39; Mo -2.26 0.53 -3.39"}, "other site 1": {"energy_over_the_lowest_site_eV": 0.149, "place": "a hexagon's centre", "nearest_neighbours_A": "3 S at 2.46", "height_over_the_clean_slab's_outermost_atom_A": 1.66, "most_displaced_atom_of_the_slab": "S, by 0.05 Å", "adatom's_Bader_charge_e": 0.71, "adatom's_Hirshfeld_moment_muB": 4.71, "cell's_moment_muB": 6.0, "highest_filled_and_lowest_empty_level_at_the_sampled_k_points_from_the_vacuum_eV": {"r²SCAN+rVV10": [-4.26, -3.85]}, "atoms_around_the_adatom_A": "Cr 0.00 0.00 0.00; S 1.61 -0.93 -1.62; S -1.61 -0.93 -1.62; S 0.00 1.86 -1.61; Mo 0.00 -1.83 -3.19; Mo -1.59 0.92 -3.19; Mo 1.59 0.92 -3.19; S 0.00 -3.68 -1.65; S -3.19 1.84 -1.65; S 3.19 1.84 -1.65"}}, "clean_surface": {"band_edges_on_a_Γ_centred_3x3_mesh_from_the_vacuum_eV": {"r²SCAN+rVV10": [-6.16, -4.39], "HSE06+D3(BJ)": [-6.38, -4.23]}, "the_same_at_the_k_points_of_the_adatom's_runs,_which_can_miss_the_edges": {"r²SCAN+rVV10": [-6.16, -4.2], "HSE06+D3(BJ)": [-6.42, -4.01]}}, "free_atom": {"moment_muB": {"r²SCAN+rVV10": 6.0, "rev-vdW-DF2": 6.0, "PBEsol": 6.0, "HSE06+D3(BJ)": 6.0}}, "run_times": ["r²SCAN+rVV10 scan of a sheet's lattice constant in the DFT code (3 atoms): 13 s on 8 vCPUs (AMD EPYC).", "r²SCAN+rVV10 relaxation of a clean slab (48 atoms): 111 s on 16 vCPUs (AMD EPYC).", "search for sites and paths on the learned potential PET-OMat-S v1.0.0 (49 atoms): 72 s on 8 vCPUs (AMD EPYC).", "r²SCAN+rVV10 single points that steer the search in the DFT code, 4 runs (49 atoms): 57 to 207 s each on 16 vCPUs (AMD EPYC, AMD EPYC 9755, Intel Xeon).", "search for sites and paths on the learned potential PET-OMat-S v1.0.0, corrected to the DFT points so far, 4 runs (49 atoms): 54 to 208 s each on 8 vCPUs (AMD EPYC).", "r²SCAN+rVV10 points that settle a minimum, and its search for lower states, in the DFT code, 2 runs (49 atoms): 250 to 399 s each on 16 vCPUs (AMD EPYC, Intel Xeon).", "r²SCAN+rVV10 points that settle a saddle, and its search for lower states, in the DFT code (49 atoms): 251 s on 16 vCPUs (Intel Xeon).", "r²SCAN+rVV10 single point of a clean slab, with the search for lower states, in the DFT code (48 atoms): 118 s on 16 vCPUs (AMD EPYC).", "r²SCAN+rVV10 states of a free atom in the DFT code (1 atoms): 31 s on 8 vCPUs (AMD EPYC).", "r²SCAN+rVV10 single point of a clean slab, for its band edges, in the DFT code (48 atoms): 6 s on one H200.", "r²SCAN+rVV10 single points for the adatom's vibrations in the DFT code, 2 runs (49 atoms): 265 to 458 s each on 16 vCPUs (Intel Xeon).", "rev-vdW-DF2 scan of a sheet's lattice constant in the DFT code (3 atoms): 16 s on 8 vCPUs (AMD EPYC).", "rev-vdW-DF2 relaxation of a clean slab, 2 runs (48 atoms): 12 to 43 s each on 16 vCPUs (AMD EPYC).", "rev-vdW-DF2 single point of a clean slab, with the search for lower states, in the DFT code (48 atoms): 37 s on 16 vCPUs (AMD EPYC).", "rev-vdW-DF2 states of a free atom in the DFT code (1 atoms): 19 s on 8 vCPUs (AMD EPYC).", "rev-vdW-DF2 points that settle a minimum, and its search for lower states, in the DFT code, 2 runs (49 atoms): 228 to 286 s each on 16 vCPUs (AMD EPYC, AMD EPYC 9755).", "rev-vdW-DF2 points that settle a saddle, and its search for lower states, in the DFT code (49 atoms): 132 s on 16 vCPUs (AMD EPYC).", "PBEsol scan of a sheet's lattice constant in the DFT code (3 atoms): 12 s on 8 vCPUs (AMD EPYC).", "PBEsol relaxation of a clean slab, 2 runs (48 atoms): 7 to 41 s each on 16 vCPUs (AMD EPYC).", "PBEsol single point of a clean slab, with the search for lower states, in the DFT code (48 atoms): 29 s on 16 vCPUs (AMD EPYC).", "PBEsol states of a free atom in the DFT code (1 atoms): 10 s on 8 vCPUs (AMD EPYC).", "PBEsol points that settle a minimum, and its search for lower states, in the DFT code, 2 runs (49 atoms): 85 to 88 s each on 16 vCPUs (AMD EPYC).", "PBEsol points that settle a saddle, and its search for lower states, in the DFT code (49 atoms): 139 s on 16 vCPUs (Intel Xeon 6975P-C).", "HSE06+D3(BJ) single point of a clean slab, with the search for lower states, in the DFT code (48 atoms): 26 s on one H100.", "HSE06+D3(BJ) states of a free atom in the DFT code (1 atoms): 38 s on 8 vCPUs (AMD EPYC 9755).", "HSE06+D3(BJ) single point of a clean slab, for its band edges, in the DFT code (48 atoms): 9 s on one H100.", "HSE06+D3(BJ) single points, with the search for lower states, in the DFT code (49 atoms): 1,004 s on 32 vCPUs (AMD EPYC 9755)."]}